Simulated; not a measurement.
{"formula": "BaCaMgAsP", "space_group": "Cmc2_1", "property": "point defect", "of": {"defect": "Tb on Ca's site"}, "method": {"name": "r²SCAN+rVV10 supercell at one k-point, searched from several starting structures in PBEsol, corrected for its size, and set against HSE06's band edges, with the 4f electrons of Tb held in the core, as many as Tb³⁺ has", "program": "VASP 6.6.1, with our DFT code for the band edges and the permittivity, and pydefect 0.10.1 for the correction", "known_error": "This sort of defect wasn't checked systematically, but donors' levels deeper than 0.1 eV were 0.4 eV from measured ones on average, and anion vacancies' 0.6 eV; any level at which the 4f shell of Tb gains or loses an electron is missing, and so is any charge that needs one; formation energies were 0.5 eV off for Schottky and Frenkel pairs, nearly all in halides, and a like calculation of neutral oxygen vacancies was 0.8 eV off."}, "notes": ["Charges from +1 to −1 were calculated, in a supercell of 50 atoms whose images lie 11.3 Å apart. There, at one mean-value k-point, away from Γ, VASP relaxed ten defect structures with PBEsol, and then, with r²SCAN+rVV10, the best at each charge that the defect held. A relaxation stops, often at its first step in the second functional, once it is predicted to gain under 4 meV more in the first or 8 meV in the second, and that gain is counted. One that runs out of steps may have up to 50 meV left. The size correction (after Kumagai and Oba) uses a static permittivity of 14.7 to 17.4 by axis.", "Only the nearest neighbours are listed, so longer bonds may be left out."], "caution": "Some of these results are doubtful; see the notes after them.", "values": {"host_band_gap_eV": 1.31, "stable_charges": [1, 0], "further_charges_may_be_stable": true, "transition_levels": [{"charges": "+1/0", "above_valence_band_eV": 1.29, "below_conduction_band_eV": 0.02, "kind": "shallow donor"}], "formation_energy_with_fermi_level_at_valence_band_top_eV": {"+1": -0.6, "0": 0.69}, "formation_energy_with_fermi_level_in_mid_gap_eV": 0.05, "growth_for_these_energies": {"favours_the_defect": "most", "chemical_potentials_from_elements_at_0_K_eV": {"Tb": -1.22, "Ca": -0.74}, "in_equilibrium_with": ["solid BaCaMgAs₂ from OQMD", "solid BaCaMgP₂ from OQMD", "solid Ba₂Mg₁₇ from the Materials Project", "solid TbP from the Materials Project", "solid Ba₂MgAs₂ (structure by analogy)", "solid BaMg₂P₂ from the Materials Project"]}}, "structure": {"cell": {"a": 4.394, "b": 17.381, "c": 7.118}, "sites": [["Ba", "4a", 0, 0.2018, 0], ["Ca", "4a", 0, 0.0287, 0.309], ["Mg", "4a", 0, 0.4066, 0.1412], ["As", "4a", 0, 0.4443, 0.5171], ["P", "4a", 0, 0.1613, 0.5511]], "relaxed_in": "r²SCAN+rVV10", "starting_structure": "a calculated one from the Open Quantum Materials Database"}, "ground_state": {"method": "r²SCAN+rVV10", "program": "our DFT code", "energy_above_hull_meV_per_atom": 4, "magnetic_order": "none"}, "notes_on_the_results": {"notes": ["Aligned by the mean electrostatic potential, HSE06's valence-band top lies 0.21 eV below r²SCAN+rVV10's, and its conduction-band bottom 0.11 eV above r²SCAN+rVV10's, whose gap is 1.00 eV with the supercell's settings. Unless it is said below, a deep level stays put while those edges move, so its depth changes by that edge's shift.", "The level (+1/0) is shallow: no deeper state of its electron was found by a search that began in PBEsol, and a hydrogen-like model with a calculated band mass of 0.36 free-electron masses binds it by roughly 0.019 eV.", "At a charge of +1, it has 1 P at 2.77 Å, 4 As at 2.95 to 3.02 Å and 4 Mg at 3.31 to 3.44 Å, where Ca had 1 P at 2.88 Å, 4 As at 3.03 to 3.06 Å and 4 Mg at 3.28 to 3.42 Å.", "These energies put the crystal 4 meV per atom above its competing phases of other formulas, which is within the functional's error, so it is taken as level with them, which narrows the chemical potentials' range or fixes them.", "The 4f electrons of Tb are held in the core, so any band edge, level or trapping that they would bring is left out. At a charge of −1 the extra electrons spread widely from each of the search's usual starting structures that settled in PBEsol, whose conduction band lies too low. So four distorted starting structures were relaxed again at a k-point where that band lies 0.25 eV higher. None gave a settled structure with those electrons localised in the gap. A DX centre isn't ruled out.", "With the Fermi level less than 0.60 eV above the valence-band top its energy is below zero, so it would form until it had pushed the Fermi level back.", "The remaining notes are on the crystal's structure and ground state.", "At its size, the gap in r²SCAN+rVV10 is typically 20 to 40% too narrow, by our tests, and can be under half the real one."]}, "run_times": {"this_property": ["Our DFT code, r²SCAN single point, 2 runs (10 atoms): 15 s (40 k-points) and 27 s (162 k-points) on 4 vCPUs (AMD EPYC).", "Our DFT code, r²SCAN single point with band energies, 2 runs (10 atoms, 40 k-points): 12 s (bands at 8 k-points) and 29 s (bands at 63 k-points) on 4 vCPUs (AMD EPYC).", "Our DFT code, HSE06 single point with band energies (10 atoms, 48 k-points, bands at 2 k-points): 2.2 min on 16 vCPUs (Intel Xeon).", "Our DFT code, r²SCAN single point with band energies (10 atoms, 80 k-points, bands at 4 k-points): 15 s on 4 vCPUs (Intel Xeon).", "Our DFT code, r²SCAN DFPT Γ-point phonons, permittivity and Born charges with their ground state (10 atoms, 120 k-points, further k-points of its own for the field's response): 2.9 min on 16 vCPUs (Intel Xeon).", "pydefect, finite-size charge corrections, 9 runs: 2 to 3 s each on 4 vCPUs, summing to 19 s.", "Its runs, timed or not, include those on the perfect crystal, and any on an element, but not those behind its hull of competing phases."]}}